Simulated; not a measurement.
{"formula": "(NH4)(N3O4)", "space_group": "P2_1/c", "property": "band gap", "method": {"name": "HSE06, without phonons or spin–orbit coupling, but for the values that name the coupling", "program": "dft", "known_error": "In our tests on crystals of molecules or rare-gas atoms, HSE06's gap was 2 to 4.6 eV narrower than our G₀W₀'s and 3.8 narrower than one measured band gap, though 0.3 above one edge of absorption."}, "notes": ["Coordinates of k are in the reciprocal axes of the conventional cell."], "values": {"band_gap_eV": 4.25, "gap_type": "direct", "valence_top_at": "zone-boundary point k = (0.5, 0, 0)", "conduction_bottom_at": "zone-boundary point k = (0.5, 0, 0)", "least_direct_gap_eV": 4.25, "band_gap_with_spin_orbit_eV": 4.25}, "structure": {"cell": {"a": 6.939, "b": 11.337, "c": 5.503, "beta": 100.45}, "sites": [["N", "4e", 0.099, 0.1238, 0.1009], ["N", "4e", 0.2693, 0.6205, 0.9652], ["N", "4e", 0.2961, 0.1052, 0.1407], ["N", "4e", 0.3816, 0.1295, 0.9436], ["H", "4e", 0.1715, 0.6884, 0.9633], ["H", "4e", 0.191, 0.5437, 0.9246], ["H", "4e", 0.3543, 0.6164, 0.1383], ["H", "4e", 0.3528, 0.6343, 0.8319], ["O", "4e", 0.0151, 0.1948, 0.9489], ["O", "4e", 0.0145, 0.0691, 0.2459], ["O", "4e", 0.2974, 0.1301, 0.7283], ["O", "4e", 0.436, 0.6418, 0.4974]], "relaxed_in": "r²SCAN+rVV10", "starting_structure": "a measured one from the Crystallography Open Database"}, "ground_state": {"method": "r²SCAN+rVV10", "program": "dft", "energy_above_hull_meV_per_atom": 327, "band_gap_eV": 3.1, "magnetic_order": "none"}, "notes_on_the_results": {"notes": ["Spin–orbit coupling doesn't change the gap in r²SCAN on this structure, and so is taken not to change HSE06's.", "The remaining notes are on the crystal's structure and ground state.", "Its volume ends 5% smaller than in the measured structure from which it began. The calculation leaves out thermal and zero-point expansion."]}, "run_times": {"this_property": ["HSE06 single point with band energies (48 atoms, 12 k-points, bands at 6 k-points): 19 s on 16 vCPUs (AMD EPYC).", "r²SCAN single point (48 atoms, 24 k-points): 27 s on 4 vCPUs (Intel Xeon).", "r²SCAN single point (48 atoms, 108 k-points): 10 s on 16 vCPUs (AMD EPYC).", "r²SCAN single point with band energies, 3 runs (48 atoms, 24 k-points): from 6 s (bands at 20 k-points) to 28 s (bands at 79 k-points) on 16 vCPUs, summing to 41 s.", "r²SCAN+SOC single point with band energies (48 atoms, 24 k-points, with a search for the band edges over many further k-points): 13 s on 16 vCPUs (AMD EPYC).", "Together these used 24 vCPU-minutes.", "Of these, the runs added for a study of the band edges with spin–orbit coupling (methods run: r²SCAN, r²SCAN+SOC) used 19 vCPU-minutes.", "A calculation may also rest on runs that weren't added for it."]}}